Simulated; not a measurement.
{"formula": "Ti4CoNi", "space_group": "F-43m", "property": "plasma frequency and Fermi velocity", "method": {"name": "r²SCAN", "program": "The DFT code and BoltzTraP2 26.3.1", "known_error": "In our tests on 28 metals, its plasma frequencies missed the measured ones by 13% in the median and were mostly too high, most of all in the magnets Fe and FeSn, at 1.7 and 2.6 times the measured."}, "notes": ["BoltzTraP2 interpolated the bands from 35 irreducible k-points. The sums over the Fermi surface are at 300 K, without spin–orbit coupling. The plasma frequency is Drude's, unscreened. All electrons are taken to have one mean free path λ, which isn't calculated. Correlations that make electrons heavier are left out.", "These are the figures of the magnetic order that is given, and can change much with that order.", "The remaining notes are on the crystal's structure and ground state.", "r²SCAN puts the magnetic metals Cr, Fe and Co too low in energy beside many of their compounds, so one that has been made can seem unstable, most of all where that element is among its competing phases."], "caution": "The crystal's structure or ground state is in some doubt; see the notes after the results.", "values": {"plasma_frequency_eV": 1.22, "rms_fermi_velocity_1e5_m_per_s": 1.03, "resistivity_times_mean_free_path_1e-16_ohm_m2": 38.4, "spin_polarisation_of_current_percent": -29}, "structure": {"cell": {"a": 11.207}, "sites": [["Ti", "16e", 0.1174, 0.1174, 0.1174], ["Ti", "24f", 0.3132, 0, 0], ["Ti", "24g", 0.5633, 0.25, 0.25], ["Co", "16e", 0.9009, 0.9009, 0.9009], ["Ni", "16e", 0.3361, 0.3361, 0.3361]], "relaxed_in": "r²SCAN", "starting_structure": "a calculated one from the Materials Project"}, "ground_state": {"method": "r²SCAN", "program": "dft", "energy_above_hull_meV_per_atom": 21, "magnetic_order": "ferrimagnetic", "kind_of_order_is_decided_in_this_method": false}, "notes_on_the_results": {"notes": ["The mean plasma frequency is 0.73 eV for the majority spin and 0.98 eV for the minority spin, which add in squares. In these sums the two spins have 0.50 and 0.28 states per eV and atom, with root-mean-square velocities of 0.77 and 1.38 × 10⁵ m/s. With one relaxation time, the current's spin polarisation is 29%, in favour of the minority spin.", "The remaining notes are on the crystal's structure and ground state.", "Another structure of this formula, one from OQMD in space group P4/mmm, lies 13 meV per atom below the crystal.", "The magnetic order is undecided, since the lowest states are too close to rank with confidence. DFT often gives a metal weak moments that the real one lacks, so this one's may not be real."]}, "run_times": {"this_property": ["r²SCAN single point with band energies, 4 runs (24 atoms, 7×7×7 k-mesh, spin-polarised): from 33 s (bands at 16 k-points) to 1.8 min (bands at 160 k-points) on 16 vCPUs (AMD EPYC), summing to 4.6 min.", "BoltzTraP2, band interpolation and Boltzmann transport, 2 runs (24 atoms): 7 s (30 bands, 16 irreducible k-points) and 7 s (29 bands, 35 irreducible k-points) on 4 vCPUs (Intel Xeon).", "Together these used 75 vCPU-minutes."]}}